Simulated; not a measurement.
{"formula": "C36H42O2", "space_group": "P-1", "property": "electric field gradients and quadrupole couplings", "method": {"name": "r²SCAN+rVV10", "program": "dft", "known_error": "In our tests on 74 crystals, 83 quadrupole couplings of various elements lay typically 10% from the measured ones, and within 25% four times in five, though small ones can be far off."}, "notes": ["The gradients are for atoms at rest. Vzz is the tensor's principal value of largest size. A coupling is the size of eQVzz/h, for the isotope's tabulated quadrupole moment Q (Stone, IAEA, INDC(NDS)-0833, 2021). A site's number counts its element's sites in the structure's order.", "Our tests had no ²H. Where water or a CH₃, NH₃ or NH₄ group turns, a measured coupling is an average, and can be far smaller.", "The remaining notes are on the crystal's structure and ground state.", "In a crystal of molecules, the gap in r²SCAN+rVV10 was typically 35 to 45% narrower than by G₀W₀ in our tests."], "caution": "Some of these results are doubtful; see the notes after them.", "structure": {"cell": {"a": 7.365, "b": 9.152, "c": 9.672, "alpha": 87.66, "beta": 76.86, "gamma": 88.59}, "sites": [["C", "2i", 0.0029, 0.3371, 0.1195], ["C", "2i", 0.0321, 0.1038, 0.2404], ["C", "2i", 0.0334, 0.4264, 0.9945], ["C", "2i", 0.0577, 0.8353, 0.6342], ["C", "2i", 0.0662, 0.1893, 0.1129], ["C", "2i", 0.0901, 0.6042, 0.7501], ["C", "2i", 0.1208, 0.688, 0.6246], ["C", "2i", 0.1245, 0.3732, 0.8657], ["C", "2i", 0.1599, 0.1384, 0.9783], ["C", "2i", 0.1891, 0.2274, 0.8572], ["C", "2i", 0.2189, 0.6239, 0.4858], ["C", "2i", 0.2234, 0.7235, 0.355], ["C", "2i", 0.3252, 0.6553, 0.2174], ["C", "2i", 0.3437, 0.7601, 0.0887], ["C", "2i", 0.3931, 0.1808, 0.4454], ["C", "2i", 0.4223, 0.2787, 0.3119], ["C", "2i", 0.4471, 0.6923, 0.9516], ["C", "2i", 0.4737, 0.7956, 0.8216], ["H", "2i", 0.0781, -0.0097, 0.2387], ["H", "2i", 0.0811, 0.9029, 0.5375], ["H", "2i", 0.0801, 0.7529, 0.3482], ["H", "2i", 0.1541, 0.52, 0.4734], ["H", "2i", 0.2099, 0.0261, 0.9711], ["H", "2i", 0.2045, 0.7968, 0.0781], ["H", "2i", 0.2618, 0.1859, 0.7559], ["H", "2i", 0.2532, 0.5566, 0.1999], ["H", "2i", 0.2921, 0.8261, 0.3655], ["H", "2i", 0.2868, 0.3187, 0.2961], ["H", "2i", 0.3167, 0.2395, 0.5374], ["H", "2i", 0.3125, 0.0847, 0.435], ["H", "2i", 0.3625, 0.5934, 0.4912], ["H", "2i", 0.3378, 0.8365, 0.8066], ["H", "2i", 0.3724, 0.5954, 0.9329], ["H", "2i", 0.4172, 0.8582, 0.1065], ["H", "2i", 0.416, 0.3481, 0.0358], ["H", "2i", 0.4647, 0.6183, 0.2274], ["H", "2i", 0.4485, 0.1083, 0.1614], ["H", "2i", 0.474, 0.858, 0.5335], ["H", "2i", 0.4991, 0.376, 0.326], ["O", "2i", 0.1542, 0.4605, 0.7433]], "relaxed_in": "r²SCAN+rVV10", "starting_structure": "a measured one from the Crystallography Open Database"}, "values": {"sites": {"C1": {"Vzz_1e21_V_per_m2": 2.28, "asymmetry": 0.24}, "C2": {"Vzz_1e21_V_per_m2": 2.27, "asymmetry": 0.28}, "C3": {"Vzz_1e21_V_per_m2": 1.96, "asymmetry": 0.04}, "C4": {"Vzz_1e21_V_per_m2": 2.71, "asymmetry": 0.27}, "C5": {"Vzz_1e21_V_per_m2": 2.51, "asymmetry": 0.25}, "C6": {"Vzz_1e21_V_per_m2": -3.51, "asymmetry": 0.73}, "C7": {"Vzz_1e21_V_per_m2": 1.95, "asymmetry": 0.21}, "C8": {"Vzz_1e21_V_per_m2": -3.42, "asymmetry": 0.71}, "C9": {"Vzz_1e21_V_per_m2": 2.65, "asymmetry": 0.15}, "C10": {"Vzz_1e21_V_per_m2": 2.27, "asymmetry": 0.4}, "C11": {"Vzz_1e21_V_per_m2": 0.71, "asymmetry": 0.42}, "C12": {"Vzz_1e21_V_per_m2": 0.37, "asymmetry": 0.47}, "C13": {"Vzz_1e21_V_per_m2": -0.35, "asymmetry": 0.82}, "C14": {"Vzz_1e21_V_per_m2": -0.29, "asymmetry": 0.74}, "C15": {"Vzz_1e21_V_per_m2": 0.24, "asymmetry": 0.36}, "C16": {"Vzz_1e21_V_per_m2": -0.43, "asymmetry": 0.7}, "C17": {"Vzz_1e21_V_per_m2": -0.35, "asymmetry": 0.23}, "C18": {"Vzz_1e21_V_per_m2": -0.31, "asymmetry": 0.47}, "H1": {"Vzz_1e21_V_per_m2": 2.9, "asymmetry": 0.08, "isotope": "2H", "quadrupole_coupling_size_MHz": 0.2, "highest_NQR_line_MHz": 0.154}, "H2": {"Vzz_1e21_V_per_m2": 2.92, "asymmetry": 0.07, "isotope": "2H", "quadrupole_coupling_size_MHz": 0.202, "highest_NQR_line_MHz": 0.155}, "H3": {"Vzz_1e21_V_per_m2": 2.69, "asymmetry": 0.02, "isotope": "2H", "quadrupole_coupling_size_MHz": 0.186, "highest_NQR_line_MHz": 0.14}, "H4": {"Vzz_1e21_V_per_m2": 2.7, "asymmetry": 0.03, "isotope": "2H", "quadrupole_coupling_size_MHz": 0.187, "highest_NQR_line_MHz": 0.141}, "H5": {"Vzz_1e21_V_per_m2": 2.87, "asymmetry": 0.07, "isotope": "2H", "quadrupole_coupling_size_MHz": 0.199, "highest_NQR_line_MHz": 0.152}, "H6": {"Vzz_1e21_V_per_m2": 2.7, "asymmetry": 0.02, "isotope": "2H", "quadrupole_coupling_size_MHz": 0.187, "highest_NQR_line_MHz": 0.141}, "H7": {"Vzz_1e21_V_per_m2": 2.89, "asymmetry": 0.07, "isotope": "2H", "quadrupole_coupling_size_MHz": 0.2, "highest_NQR_line_MHz": 0.153}, "H8": {"Vzz_1e21_V_per_m2": 2.73, "asymmetry": 0.02, "isotope": "2H", "quadrupole_coupling_size_MHz": 0.189, "highest_NQR_line_MHz": 0.143}, "H9": {"Vzz_1e21_V_per_m2": 2.7, "asymmetry": 0.02, "isotope": "2H", "quadrupole_coupling_size_MHz": 0.187, "highest_NQR_line_MHz": 0.141}, "H10": {"Vzz_1e21_V_per_m2": 2.74, "asymmetry": 0.03, "isotope": "2H", "quadrupole_coupling_size_MHz": 0.189, "highest_NQR_line_MHz": 0.143}, "H11": {"Vzz_1e21_V_per_m2": 2.82, "asymmetry": 0.03, "isotope": "2H", "quadrupole_coupling_size_MHz": 0.195, "highest_NQR_line_MHz": 0.148}, "H12": {"Vzz_1e21_V_per_m2": 2.83, "asymmetry": 0.02, "isotope": "2H", "quadrupole_coupling_size_MHz": 0.195, "highest_NQR_line_MHz": 0.147}, "H13": {"Vzz_1e21_V_per_m2": 2.69, "asymmetry": 0.03, "isotope": "2H", "quadrupole_coupling_size_MHz": 0.186, "highest_NQR_line_MHz": 0.141}, "H14": {"Vzz_1e21_V_per_m2": 2.69, "asymmetry": 0.02, "isotope": "2H", "quadrupole_coupling_size_MHz": 0.186, "highest_NQR_line_MHz": 0.14}, "H15": {"Vzz_1e21_V_per_m2": 2.73, "asymmetry": 0.03, "isotope": "2H", "quadrupole_coupling_size_MHz": 0.189, "highest_NQR_line_MHz": 0.143}, "H16": {"Vzz_1e21_V_per_m2": 2.7, "asymmetry": 0.02, "isotope": "2H", "quadrupole_coupling_size_MHz": 0.187, "highest_NQR_line_MHz": 0.141}, "H17": {"Vzz_1e21_V_per_m2": 2.72, "asymmetry": 0.03, "isotope": "2H", "quadrupole_coupling_size_MHz": 0.188, "highest_NQR_line_MHz": 0.142}, "H18": {"Vzz_1e21_V_per_m2": 2.71, "asymmetry": 0.03, "isotope": "2H", "quadrupole_coupling_size_MHz": 0.187, "highest_NQR_line_MHz": 0.142}, "H19": {"Vzz_1e21_V_per_m2": 2.71, "asymmetry": 0.02, "isotope": "2H", "quadrupole_coupling_size_MHz": 0.188, "highest_NQR_line_MHz": 0.142}, "H20": {"Vzz_1e21_V_per_m2": 2.81, "asymmetry": 0.02, "isotope": "2H", "quadrupole_coupling_size_MHz": 0.194, "highest_NQR_line_MHz": 0.146}, "H21": {"Vzz_1e21_V_per_m2": 2.74, "asymmetry": 0.03, "isotope": "2H", "quadrupole_coupling_size_MHz": 0.189, "highest_NQR_line_MHz": 0.143}, "O": {"Vzz_1e21_V_per_m2": 16.9, "asymmetry": 0.48, "Vzz_axis": "at 30° to its shortest bond (to C)", "isotope": "17O", "quadrupole_coupling_size_MHz": 10.4, "highest_NQR_line_MHz": 3.01}}}, "ground_state": {"method": "r²SCAN+rVV10", "program": "dft", "energy_above_hull_meV_per_atom": 99, "magnetic_order": "none"}, "notes_on_the_results": {"notes": ["By Löwdin's projections, O's p orbital along the axis of Vzz holds 1.26 electrons, and the two across it 1.71 each on average. These counts move charge from anions to cations, so they compare only between sites with like neighbours, and to about 0.03 electron. In our tests such counts followed large changes of a gradient, but not always those of about 10%.", "Where the asymmetry is near 1, Vzz's sign and axis say little.", "The remaining notes are on the crystal's structure and ground state.", "Its volume ends 5% smaller than in the measured structure from which it began. The calculation leaves out thermal and zero-point expansion."]}, "run_times": {"this_property": ["r²SCAN+rVV10 single point with electric field gradients (80 atoms, 60 k-points): 36 s on 16 vCPUs (Intel Xeon).", "r²SCAN+rVV10 single point (80 atoms, 60 k-points): 67 s on 16 vCPUs (Intel Xeon).", "Together these used 27 vCPU-minutes."]}}